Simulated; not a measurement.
{"material": "amorphous Hf₀.₅Sc₀.₅O₁.₅N₀.₁₇ on monolayer MoTe₂", "family": "amorphous insulators on monolayer channels", "design": {"channel": "MoTe2", "host": "Hf", "guest": "Sc", "share": 0.5, "nitrogen": 0.1}, "what": "one periodic stack of amorphous Hf₀.₅Sc₀.₅O₁.₅N₀.₁₇ and monolayer MoTe₂, with two interfaces", "formula": "Hf27Mo12Sc27H8N9O85Te24", "method": "A stack is periodic, with one perfect trigonal prismatic sheet of 12 formula units between the two faces of a film of the insulator. The film was melted and quenched alone by the learned potential PET-MAD, with every mass set to 25 u, and four hydrogens on each face, which extra anions balance (two H₂O in an oxide). Restraints kept it within 21 Å, the anions apart, and each hydrogen on an anion near its face. That potential, with D3's dispersion, laid the sheet on the film and set the stack's height. Then r²SCAN+rVV10 relaxed its atoms for up to about eight steps at Γ, and r²SCAN at one other k-point lined up the sheet and the film's middle by the potentials at their atoms. The insulator's edges are medians over 6 cells of the glass alone, which PET-MAD quenched and r²SCAN relaxed. They are from PBE0 with 1/ε∞ of exact exchange, in one snapshot of PET-MAD's zero-point and 300 K vibrations. The sheet is cut from the 2H crystal, as r²SCAN+rVV10 relaxes that. Its edges are the free sheet's in HSE06, each moved as spin–orbit coupling moves r²SCAN's. The code is our DFT code, but for the crystal, the spin–orbit shifts and the glass's ε∞, which are VASP's.", "check_against_measurements": {"summary": "This method failed its check, against 20 barriers for holes by photoemission on MoS₂ and WS₂ of one or more layers. A change of insulator was 1.31 eV off (root mean square), where 0.5 was allowed and predicting no change gives 1.28. The values were 1.0 eV off, and the worst, one each of TiO₂ and ZnO, 2.5 eV. Three changes of channel on silica were 0.95 eV off, against 0.57. Six conduction edges by internal photoemission were from 0.4 eV too low to 1.4 eV too high. These figures are from before hydrogen was tethered to the anions in the melt. The channel's gap, which the barrier for electrons subtracts, is unchecked, as are the density, the permittivity and the bonds.", "properties": {}}, "caveats": ["The barriers rest on the dipoles of the film's faces, which the potential and the assumed amount of hydrogen set, and the standard errors leave that out. The potential feels no long-range field, and nothing keeps a film unpolarised. So a stack's barriers are for the film's middle, between faces whose own can differ by 2 eV. An insulator that is grown on a sheet may meet it quite differently, and its screening of the sheet's gap isn't included.", "A stack has a gap if r²SCAN gives it over 0.3 eV at its one k-point. The others are averaged in, and the mean is unsound if they are the majority.", "By our own rule, a cell is partly crystallised if its cations' strongest Bragg peak is over half a perfect crystal's. Glassy ones have 0.15 to 0.4 of it, and some lie between.", "The hybrid's gaps of these glasses can miss those of real films by about 2 eV either way. Silica's is 9.9 eV against a measured 8.9 (Afanas'ev and Stesmans, 2000).", "The quick quench leaves defects in some films, such as molecules of water, or silicon with under four anions."], "this_stack": {"electron_barrier_ev": 2.011, "hole_barrier_ev": 1.671, "r2scan_gap_at_one_k_point_ev": 1.497}, "mean_of_all_stacks": {"electron_barrier_ev": 1.89, "hole_barrier_ev": 1.794, "percent_with_a_gap": 100.0}, "partly_crystallised": false, "strongest_bragg_peak_of_the_cations": 0.23, "closest_pair_across_without_hydrogen": {"atoms": "Te–O", "angstrom": 2.98}, "hydrogens_on_no_anion": 0, "oxygens_with_two_or_more_hydrogens": 0, "quench_ps": 14.1, "structure_from_learned_potential": {"lattice_angstrom": [[12.271, 0.0, 0.0], [-6.135, 10.627, 0.0], [0.0, 0.0, 24.441]], "sites_fractional": [["Mo", 0.1693, 0.6828, 0.0662], ["Te", 0.8351, 0.3506, 0.9973], ["Te", 0.8362, 0.3488, 0.142], ["Mo", 0.3366, 0.0147, 0.0662], ["Te", 0.0003, 0.6807, 0.9937], ["Te", 0.0052, 0.6834, 0.1418], ["Mo", 0.1689, 0.1813, 0.0661], ["Te", 0.8362, 0.8476, 0.9947], ["Te", 0.8368, 0.8474, 0.142], ["Mo", 0.3372, 0.5146, 0.0652], ["Te", 0.9999, 0.1803, 0.9945], ["Te", 0.0046, 0.1816, 0.1413], ["Mo", 0.5001, 0.8453, 0.0682], ["Te", 0.1675, 0.5136, 0.9931], ["Te", 0.1737, 0.5183, 0.1384], ["Mo", 0.5017, 0.347, 0.0664], ["Te", 0.1678, 0.013, 0.993], ["Te", 0.171, 0.0165, 0.1398], ["Mo", 0.6695, 0.6819, 0.0679], ["Te", 0.3348, 0.3461, 0.9914], ["Te", 0.3353, 0.3481, 0.1392], ["Mo", 0.8369, 0.0141, 0.069], ["Te", 0.5046, 0.6827, 0.9928], ["Te", 0.5011, 0.679, 0.1408], ["Mo", 0.6679, 0.1818, 0.069], ["Te", 0.3366, 0.8474, 0.9925], ["Te", 0.3344, 0.8481, 0.1405], ["Mo", 0.8361, 0.5175, 0.0693], ["Te", 0.5039, 0.1811, 0.9927], ["Te", 0.5004, 0.1811, 0.141], ["Mo", 0.0027, 0.848, 0.0676], ["Te", 0.6701, 0.5154, 0.9943], ["Te", 0.6666, 0.5137, 0.1413], ["Mo", 0.0028, 0.3481, 0.0681], ["Te", 0.6674, 0.0126, 0.9975], ["Te", 0.6684, 0.0136, 0.1419], ["O", 0.3082, 0.5929, 0.7322], ["Sc", 0.7431, 0.8209, 0.8077], ["O", 0.6844, 0.7645, 0.4097], ["Hf", 0.7462, 0.9052, 0.3552], ["O", 0.0732, 0.4015, 0.2463], ["O", 0.8178, 0.2029, 0.8952], ["O", 0.5877, 0.2116, 0.6518], ["O", 0.8397, 0.8693, 0.3026], ["O", 0.2833, 0.8077, 0.403], ["O", 0.7884, 0.4567, 0.6648], ["Hf", 0.3947, 0.8224, 0.5275], ["Hf", 0.2955, 0.7124, 0.674], ["N", 0.2471, 0.1107, 0.8011], ["O", 0.0607, 0.4064, 0.7082], ["Hf", 0.8996, 0.9546, 0.7004], ["O", 0.9607, 0.3269, 0.4462], ["O", 0.4693, 0.8875, 0.6983], ["Sc", 0.0063, 0.9027, 0.3359], ["Sc", 0.2508, 0.1387, 0.7136], ["O", 0.1696, 0.9924, 0.389], ["O", 0.5139, 0.9338, 0.4682], ["Hf", 0.9037, 0.1224, 0.8438], ["O", 0.4718, 0.455, 0.6449], ["O", 0.0577, 0.6342, 0.4561], ["Sc", 0.4149, 0.3485, 0.4931], ["O", 0.0076, 0.8637, 0.4734], ["Hf", 0.5901, 0.4318, 0.3906], ["N", 0.1133, 0.0412, 0.5437], ["Hf", 0.7245, 0.5557, 0.5439], ["O", 0.7246, 0.5695, 0.4564], ["Hf", 0.2419, 0.2749, 0.8286], ["O", 0.7678, 0.7779, 0.5174], ["N", 0.8973, 0.0077, 0.7802], ["Sc", 0.7391, 0.3313, 0.6065], ["O", 0.8849, 0.2999, 0.6432], ["O", 0.8997, 0.4877, 0.8696], ["Hf", 0.4234, 0.6427, 0.8034], ["Sc", 0.8526, 0.1274, 0.6048], ["N", 0.4546, 0.2585, 0.7253], ["O", 0.7504, 0.5597, 0.8481], ["Sc", 0.3004, 0.3574, 0.3797], ["O", 0.6078, 0.3834, 0.5816], ["Sc", 0.9569, 0.5216, 0.705], ["O", 0.2607, 0.2617, 0.6529], ["N", 0.1013, 0.6075, 0.6331], ["O", 0.7682, 0.9408, 0.8752], ["O", 0.6731, 0.5113, 0.7406], ["Hf", 0.8823, 0.224, 0.7274], ["Sc", 0.1718, 0.8608, 0.4432], ["Hf", 0.9641, 0.8653, 0.5576], ["O", 0.1156, 0.8331, 0.8251], ["O", 0.7663, 0.201, 0.555], ["O", 0.5398, 0.531, 0.53], ["Hf", 0.0717, 0.6434, 0.545], ["Sc", 0.8097, 0.3131, 0.8303], ["O", 0.6155, 0.5708, 0.3296], ["O", 0.9394, 0.1285, 0.6769], ["O", 0.5178, 0.2879, 0.4499], ["O", 0.0442, 0.2592, 0.5783], ["O", 0.2679, 0.5017, 0.6336], ["O", 0.0319, 0.4496, 0.5413], ["Sc", 0.9438, 0.6618, 0.8123], ["O", 0.6467, 0.1987, 0.2907], ["Sc", 0.6404, 0.6177, 0.6817], ["O", 0.3615, 0.2211, 0.5572], ["Sc", 0.9434, 0.5699, 0.3874], ["Hf", 0.331, 0.4347, 0.6979], ["O", 0.824, 0.3523, 0.7467], ["O", 0.9143, 0.3027, 0.3421], ["O", 0.3203, 0.032, 0.472], ["O", 0.2809, 0.4682, 0.8316], ["Hf", 0.6773, 0.8041, 0.5851], ["O", 0.4448, 0.0087, 0.7974], ["N", 0.2311, 0.8084, 0.7189], ["O", 0.0961, 0.5594, 0.3599], ["O", 0.4297, 0.3382, 0.8432], ["O", 0.5599, 0.8261, 0.3345], ["O", 0.7467, 0.1249, 0.7959], ["N", 0.9807, 0.2942, 0.8065], ["Sc", 0.9504, 0.1763, 0.3973], ["N", 0.4695, 0.4939, 0.4195], ["Hf", 0.1141, 0.3594, 0.496], ["O", 0.9447, 0.6769, 0.7255], ["O", 0.51, 0.7305, 0.5342], ["Sc", 0.8364, 0.7536, 0.4387], ["Sc", 0.5448, 0.0037, 0.6324], ["O", 0.7476, 0.7885, 0.7207], ["Sc", 0.5552, 0.6553, 0.4675], ["O", 0.895, 0.8005, 0.8227], ["Sc", 0.0995, 0.0612, 0.4562], ["O", 0.0735, 0.1303, 0.8598], ["Hf", 0.8328, 0.3207, 0.4953], ["Hf", 0.1065, 0.414, 0.3246], ["Hf", 0.2737, 0.8426, 0.7982], ["O", 0.4281, 0.3001, 0.3518], ["O", 0.543, 0.69, 0.6376], ["O", 0.9267, 0.6783, 0.5454], ["O", 0.0876, 0.8518, 0.6086], ["O", 0.763, 0.4184, 0.3754], ["Hf", 0.4522, 0.2694, 0.6313], ["O", 0.2704, 0.228, 0.4401], ["Hf", 0.7323, 0.2314, 0.3611], ["O", 0.3122, 0.0774, 0.6438], ["O", 0.8684, 0.9286, 0.6107], ["Sc", 0.5162, 0.1013, 0.4759], ["O", 0.2158, 0.8235, 0.5273], ["O", 0.4919, 0.0735, 0.3882], ["Sc", 0.3603, 0.1376, 0.3969], ["O", 0.931, 0.9906, 0.3975], ["O", 0.2203, 0.2956, 0.7505], ["Sc", 0.1276, 0.4699, 0.7858], ["O", 0.5747, 0.8291, 0.7887], ["O", 0.1, 0.9183, 0.2709], ["O", 0.5791, 0.6445, 0.8396], ["O", 0.0379, 0.1823, 0.4716], ["Hf", 0.2271, 0.6255, 0.4255], ["O", 0.2071, 0.4496, 0.4289], ["O", 0.7369, 0.6659, 0.6109], ["O", 0.1104, 0.2604, 0.3524], ["O", 0.319, 0.7214, 0.8264], ["O", 0.3869, 0.8019, 0.6073], ["Sc", 0.4816, 0.633, 0.3528], ["Sc", 0.2702, 0.0112, 0.5636], ["Hf", 0.0858, 0.8185, 0.687], ["Hf", 0.6552, 0.3431, 0.7235], ["O", 0.4573, 0.0169, 0.5579], ["Hf", 0.5796, 0.4915, 0.8112], ["O", 0.7583, 0.0733, 0.3739], ["Sc", 0.4226, 0.5548, 0.582], ["Hf", 0.5849, 0.9839, 0.76], ["O", 0.9418, 0.7292, 0.3766], ["O", 0.6347, 0.3034, 0.8079], ["O", 0.8124, 0.4474, 0.5355], ["O", 0.4789, 0.5369, 0.75], ["Sc", 0.4397, 0.1842, 0.8029], ["O", 0.4202, 0.6964, 0.4188], ["Hf", 0.074, 0.4225, 0.6235], ["O", 0.6958, 0.2171, 0.446], ["O", 0.0474, 0.575, 0.7814], ["O", 0.2791, 0.3874, 0.534], ["N", 0.0659, 0.9621, 0.7202], ["O", 0.6726, 0.9645, 0.5963], ["Sc", 0.4719, 0.8953, 0.3893], ["O", 0.6977, 0.0853, 0.6948], ["Sc", 0.1862, 0.2124, 0.5778], ["Hf", 0.0536, 0.9721, 0.8079], ["O", 0.2512, 0.6414, 0.5089], ["O", 0.3059, 0.5034, 0.3281], ["H", 0.6853, 0.6175, 0.3052], ["H", 0.6794, 0.2324, 0.2551], ["H", 0.9872, 0.3585, 0.234], ["H", 0.0589, 0.8984, 0.236], ["H", 0.7667, 0.5114, 0.8749], ["H", 0.7404, 0.1437, 0.9131], ["H", 0.9657, 0.4978, 0.894], ["H", 0.7093, 0.9175, 0.9049]]}, "structure_after_r2scan": {"lattice_angstrom": [[12.271, 0.0, 0.0], [-6.135, 10.627, 0.0], [0.0, 0.0, 24.441]], "sites_fractional": [["Mo", 0.11, 0.6737, 0.0582], ["Te", 0.7749, 0.3362, 0.9877], ["Te", 0.778, 0.333, 0.1349], ["Mo", 0.2836, 0.999, 0.0596], ["Te", 0.9411, 0.6682, 0.9856], ["Te", 0.9461, 0.6674, 0.1357], ["Mo", 0.1131, 0.1708, 0.0604], ["Te", 0.7772, 0.8294, 0.9872], ["Te", 0.7761, 0.8317, 0.1362], ["Mo", 0.2818, 0.4987, 0.0581], ["Te", 0.9467, 0.1641, 0.9869], ["Te", 0.945, 0.1666, 0.1344], ["Mo", 0.4357, 0.8246, 0.0595], ["Te", 0.1092, 0.4995, 0.987], ["Te", 0.1114, 0.5032, 0.1286], ["Mo", 0.4382, 0.3268, 0.0596], ["Te", 0.1102, 0.9975, 0.9887], ["Te", 0.113, 0.0003, 0.1316], ["Mo", 0.6087, 0.6699, 0.061], ["Te", 0.2767, 0.3303, 0.984], ["Te", 0.278, 0.3347, 0.1345], ["Mo", 0.7826, 0.9977, 0.0607], ["Te", 0.4449, 0.6657, 0.9843], ["Te", 0.4398, 0.6634, 0.1346], ["Mo", 0.6093, 0.1709, 0.0608], ["Te", 0.2776, 0.8336, 0.9837], ["Te", 0.2759, 0.8315, 0.1343], ["Mo", 0.7816, 0.5021, 0.0616], ["Te", 0.4447, 0.1658, 0.9848], ["Te", 0.4429, 0.1658, 0.135], ["Mo", 0.9391, 0.828, 0.0617], ["Te", 0.6101, 0.4999, 0.9889], ["Te", 0.6079, 0.4982, 0.1327], ["Mo", 0.9386, 0.3278, 0.0592], ["Te", 0.6095, 0.9977, 0.9904], ["Te", 0.6086, 0.997, 0.1315], ["O", 0.3211, 0.5949, 0.7343], ["Sc", 0.754, 0.8238, 0.8096], ["O", 0.7023, 0.7696, 0.4114], ["Hf", 0.7654, 0.9118, 0.3571], ["O", 0.1122, 0.4036, 0.2436], ["O", 0.8094, 0.1998, 0.8947], ["O", 0.5985, 0.2156, 0.6528], ["O", 0.8542, 0.8699, 0.3048], ["O", 0.2982, 0.809, 0.4073], ["O", 0.8007, 0.4594, 0.6655], ["Hf", 0.4071, 0.8247, 0.5292], ["Hf", 0.3107, 0.7165, 0.6764], ["N", 0.2584, 0.1143, 0.8035], ["O", 0.0696, 0.4083, 0.7102], ["Hf", 0.9116, 0.958, 0.7033], ["O", 0.9719, 0.3274, 0.4463], ["O", 0.4798, 0.8876, 0.7005], ["Sc", 0.0233, 0.9066, 0.337], ["Sc", 0.262, 0.1426, 0.7158], ["O", 0.1833, 0.9945, 0.3917], ["O", 0.5288, 0.9366, 0.4707], ["Hf", 0.9129, 0.1269, 0.8462], ["O", 0.4834, 0.4588, 0.6469], ["O", 0.0713, 0.634, 0.4573], ["Sc", 0.4289, 0.3515, 0.4957], ["O", 0.0217, 0.8665, 0.4764], ["Hf", 0.6074, 0.4353, 0.3942], ["N", 0.1248, 0.044, 0.5462], ["Hf", 0.7364, 0.5591, 0.5466], ["O", 0.7344, 0.5733, 0.4592], ["Hf", 0.2533, 0.2784, 0.8319], ["O", 0.7792, 0.7801, 0.5194], ["N", 0.9087, 0.0111, 0.7828], ["Sc", 0.7504, 0.3332, 0.6071], ["O", 0.8947, 0.3008, 0.6443], ["O", 0.9163, 0.4947, 0.8708], ["Hf", 0.4359, 0.6457, 0.8056], ["Sc", 0.864, 0.1312, 0.6061], ["N", 0.4656, 0.2625, 0.7274], ["O", 0.7627, 0.5613, 0.8486], ["Sc", 0.3194, 0.3615, 0.3814], ["O", 0.6182, 0.3867, 0.5838], ["Sc", 0.9695, 0.5269, 0.7066], ["O", 0.273, 0.2655, 0.6551], ["N", 0.1109, 0.6096, 0.6348], ["O", 0.7689, 0.9472, 0.875], ["O", 0.6852, 0.5138, 0.7422], ["Hf", 0.891, 0.2276, 0.729], ["Sc", 0.1857, 0.8627, 0.4456], ["Hf", 0.9762, 0.8681, 0.5602], ["O", 0.1273, 0.837, 0.8271], ["O", 0.78, 0.2062, 0.5547], ["O", 0.5511, 0.5335, 0.5325], ["Hf", 0.0834, 0.6451, 0.5472], ["Sc", 0.8199, 0.3201, 0.8316], ["O", 0.6363, 0.5743, 0.3326], ["O", 0.9472, 0.1302, 0.679], ["O", 0.5336, 0.2911, 0.453], ["O", 0.0554, 0.262, 0.58], ["O", 0.2784, 0.505, 0.6358], ["O", 0.0423, 0.4519, 0.5427], ["Sc", 0.9561, 0.6662, 0.8143], ["O", 0.6618, 0.2097, 0.2972], ["Sc", 0.652, 0.6212, 0.6843], ["O", 0.3716, 0.2234, 0.5594], ["Sc", 0.969, 0.5765, 0.387], ["Hf", 0.3432, 0.4376, 0.7], ["O", 0.8354, 0.3573, 0.748], ["O", 0.9407, 0.3156, 0.3401], ["O", 0.3305, 0.0358, 0.4753], ["O", 0.2925, 0.4714, 0.8339], ["Hf", 0.6886, 0.8073, 0.5875], ["O", 0.4554, 0.0105, 0.7992], ["N", 0.2431, 0.8107, 0.7207], ["O", 0.122, 0.5673, 0.3597], ["O", 0.4404, 0.3406, 0.846], ["O", 0.5788, 0.8321, 0.3375], ["O", 0.7581, 0.1288, 0.7958], ["N", 0.9889, 0.2996, 0.8098], ["Sc", 0.9739, 0.1832, 0.3972], ["N", 0.4865, 0.4977, 0.4221], ["Hf", 0.1254, 0.3615, 0.4981], ["O", 0.9575, 0.6824, 0.7274], ["O", 0.5222, 0.7331, 0.5366], ["Sc", 0.8526, 0.7554, 0.4406], ["Sc", 0.5542, 0.0053, 0.6344], ["O", 0.76, 0.7911, 0.7233], ["Sc", 0.5732, 0.6606, 0.47], ["O", 0.9062, 0.8044, 0.8262], ["Sc", 0.1157, 0.0641, 0.4585], ["O", 0.0828, 0.1346, 0.8616], ["Hf", 0.8441, 0.3251, 0.4949], ["Hf", 0.1326, 0.422, 0.323], ["Hf", 0.2839, 0.8447, 0.8], ["O", 0.4467, 0.3052, 0.3547], ["O", 0.5539, 0.6939, 0.6402], ["O", 0.9378, 0.6798, 0.5472], ["O", 0.1004, 0.855, 0.6104], ["O", 0.7883, 0.4263, 0.381], ["Hf", 0.4632, 0.2727, 0.6329], ["O", 0.2864, 0.2315, 0.442], ["Hf", 0.7628, 0.2442, 0.3628], ["O", 0.3229, 0.0798, 0.6459], ["O", 0.8796, 0.9299, 0.6133], ["Sc", 0.5286, 0.1033, 0.4776], ["O", 0.2278, 0.8247, 0.5289], ["O", 0.494, 0.068, 0.3923], ["Sc", 0.373, 0.1392, 0.3986], ["O", 0.9502, 0.9952, 0.3981], ["O", 0.2332, 0.3005, 0.7534], ["Sc", 0.1392, 0.473, 0.7881], ["O", 0.5855, 0.8316, 0.7901], ["O", 0.126, 0.9274, 0.2748], ["O", 0.5913, 0.646, 0.8413], ["O", 0.0545, 0.1863, 0.4723], ["Hf", 0.2457, 0.6271, 0.4279], ["O", 0.2211, 0.4502, 0.4311], ["O", 0.7474, 0.6692, 0.6133], ["O", 0.132, 0.2679, 0.3521], ["O", 0.3309, 0.7248, 0.8276], ["O", 0.398, 0.8058, 0.609], ["Sc", 0.5044, 0.639, 0.3552], ["Sc", 0.2825, 0.0134, 0.5657], ["Hf", 0.0996, 0.8234, 0.6891], ["Hf", 0.6667, 0.3462, 0.7244], ["O", 0.4695, 0.0198, 0.5595], ["Hf", 0.5896, 0.4917, 0.8127], ["O", 0.7843, 0.0842, 0.3735], ["Sc", 0.4331, 0.5577, 0.5836], ["Hf", 0.5955, 0.9868, 0.762], ["O", 0.9607, 0.7341, 0.3787], ["O", 0.645, 0.3081, 0.8091], ["O", 0.8204, 0.4481, 0.5363], ["O", 0.4913, 0.5391, 0.752], ["Sc", 0.4502, 0.1864, 0.8053], ["O", 0.4376, 0.6991, 0.4211], ["Hf", 0.0848, 0.4253, 0.6257], ["O", 0.7089, 0.2159, 0.4453], ["O", 0.0601, 0.5792, 0.7833], ["O", 0.291, 0.3906, 0.5359], ["N", 0.0775, 0.9647, 0.7231], ["O", 0.6845, 0.9684, 0.598], ["Sc", 0.4852, 0.8973, 0.3918], ["O", 0.7054, 0.0886, 0.6958], ["Sc", 0.1982, 0.2159, 0.5802], ["Hf", 0.0648, 0.9763, 0.8107], ["O", 0.2646, 0.6426, 0.5113], ["O", 0.3296, 0.5107, 0.3305], ["H", 0.7126, 0.6313, 0.3132], ["H", 0.6783, 0.2358, 0.2596], ["H", 0.0333, 0.3395, 0.2286], ["H", 0.1155, 0.9318, 0.2361], ["H", 0.776, 0.5164, 0.8779], ["H", 0.7254, 0.1322, 0.9029], ["H", 0.9904, 0.5056, 0.8896], ["H", 0.6928, 0.927, 0.8945]]}, "definitions": "The barrier for holes is the channel's valence edge less the insulator's, and that for electrons is the insulator's conduction edge less the channel's. By our own rule, the glass's valence edge passes over one filled level for every 20 anions, which in oxides usually puts it 0.2 to 0.7 eV under the highest, and with nitrogen can put it further. Its conduction edge passes over up to as many empty levels that are spread over fewer than ten atoms.", "run_times": ["r²SCAN and HSE06 on the channel in our DFT code, 2 runs (3 to 12 atoms): 17 to 235 s each on 16 vCPUs (AMD EPYC, Intel Xeon).", "melt, quench and vibrations of the glass with PET-MAD, 6 runs (101 atoms): 1,598 to 2,360 s each on 4 vCPUs (AMD EPYC).", "r²SCAN relaxation of the glass in our DFT code, 6 runs (101 atoms): 128 to 354 s each on 16 vCPUs (AMD EPYC, Intel Xeon).", "levels of the glass in our DFT code, once with HSE06 and twice with dielectric-dependent PBE0, 6 runs (101 atoms): 364 to 923 s each on 16 vCPUs (AMD EPYC, Intel Xeon).", "melt and quench of the film with PET-MAD, 16 runs (156 atoms): 2,751 to 3,419 s each on 4 vCPUs (AMD EPYC).", "relaxation of the sheet on the film with PET-MAD and D3, 16 runs (192 atoms): 539 to 906 s each on 4 vCPUs (AMD EPYC).", "r²SCAN+rVV10 relaxation of the stack in our DFT code, 16 runs (192 atoms): 168 to 335 s each on 16 vCPUs (AMD EPYC, Intel Xeon)."]}